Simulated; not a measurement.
{"formula": "SrHoCuS3", "space_group": "Cmcm", "property": "refractive index and optical absorption", "method": {"name": "r²SCAN by independent particles, moved to HSE06's gap, without excitons, local fields, phonons or spin–orbit coupling", "program": "our DFT code", "known_error": "We have no test with 4f electrons held in the core, and in our tests on 54 other crystals with direct gaps over 1.2 eV, it missed the refractive index measured below the gap by 3% on average."}, "notes": ["The 4f electrons of Ho are held in the core, so every transition from or to them is missing, and the real crystal can absorb light below these onsets.", "The onsets share the error of HSE06's gap. In our tests on 80 compounds of Cu or Ag, HSE06 missed the measured gap by 0.35 eV on average, and was usually too narrow.", "Coordinates of k are in the reciprocal axes of the conventional cell.", "The remaining notes are on the crystal's structure and ground state.", "Ho is calculated as trivalent, with its 4f electrons held in the core, so their moment and levels are left out. Its PAW file is pslibrary's, regenerated with an added f projector that was set by agreement with VASP.", "r²SCAN puts Cu's and Ag's filled d levels too high, so such a compound's gap is typically 0.6 to 1.1 eV too narrow, and can close."], "values": {"refractive_index_at_long_wavelengths": 2.41, "electronic_permittivity": 5.82, "refractive_index_at_589_nm": 2.55, "refractive_index_at_589_nm_by_polarisation": {"along a": 2.58, "along b": 2.49, "along c": 2.57}, "birefringence_at_long_wavelengths": 0.079, "birefringence_at_589_nm": 0.089, "abbe_number": null, "onset_of_direct_absorption_at_1_per_μm_eV": 2.93, "onset_above_band_gap_eV": 0.7, "onset_of_direct_absorption_at_10_per_μm_eV": 4.03, "direct_absorption_at_589_nm_per_μm": 0, "efficiency_of_an_ideal_solar_cell_0.5_μm_thick_by_direct_absorption_percent": 5.1}, "structure": {"cell": {"a": 3.92, "b": 13.002, "c": 10.147}, "sites": [["Sr", "4c", 0, 0.2516, 0.25], ["Ho", "4a", 0, 0, 0], ["Cu", "4c", 0, 0.5276, 0.25], ["S", "4c", 0, 0.9247, 0.25], ["S", "8f", 0, 0.3643, 0.5686]], "relaxed_in": "r²SCAN", "starting_structure": "a calculated one, made by putting other elements into a structure from the Materials Project or the Crystallography Open Database and relaxing it with the learned potential PET-OMat"}, "ground_state": {"method": "r²SCAN", "program": "our DFT code", "energy_above_hull_meV_per_atom": 0, "magnetic_order_without_4f_moments": "none"}, "notes_on_the_results": {"notes": ["Every transition is moved up by 0.74 eV, which makes the least direct gap 2.46 eV, as in HSE06. The band gap in HSE06 is 2.24 eV, and without phonons nothing is absorbed between the two.", "The transition across r²SCAN's least direct gap, at the zone-boundary point k = (0, 1, 0), is forbidden or nearly so: its Kane energy 2|p|²/m is under 0.01 eV. The first transition at that point whose mean Kane energy is 1 eV or more lies 1.70 eV higher.", "Direct absorption that is under 1 per μm, but can still matter in a thick piece, begins at the least direct gap of 2.46 eV.", "Some polarisation reaches 1 per μm at 2.91 eV, and at 3.20 eV all of them do, a spread of 0.29 eV. By axis, it is first reached at 2.97 eV along a, 2.91 eV along b and 3.20 eV along c.", "Up to 9 eV, the mean ε₂, smoothed by 0.1 eV, has peaks of 11 at 4.6 eV and 7.9 at 8.2 eV.", "The mean index rises by 0.1224 from 656 to 486 nm, for an Abbe number of 12.7, which doesn't count, since the crystal absorbs at or near those wavelengths.", "Sunlight (AM1.5G) offers 10.0 mA/cm² above the band gap of 2.24 eV, of which a film 500 nm thick on a mirror, with no reflection at its front, absorbs 2.9 by direct transitions. With only the radiative loss of a perfect absorber with that gap, a film's efficiency would be 5.1%."]}, "run_times": {"this_property": ["Our DFT code, HSE06 single point (12 atoms, 48 k-points): 56 s on 16 vCPUs (Intel Xeon).", "Our DFT code, r²SCAN single point with independent-particle optics (12 atoms, 80 k-points, 40-point k-mesh for the optics, 128 bands, k·p interpolation between the k-points): 2.3 min on 4 vCPUs (Intel Xeon).", "Our DFT code, r²SCAN single point with independent-particle optics (12 atoms, 80 k-points, 1 k-point for the optics, 41 empty bands): 50 s on 4 vCPUs (Intel Xeon).", "Together these used 28 vCPU-minutes."]}}